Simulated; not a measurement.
{"formula": "Sr3Rh3Zn", "space_group": "Cmcm", "property": "orbital make-up of the electronic states", "method": {"name": "r²SCAN, with Löwdin's projections of the states", "program": "our DFT code", "known_error": "In our tests on 61 crystals, our DFT code and VASP agreed within 0.05 eV on a centre and 1 point on a share nine times in ten, but another choice of orbitals often changes a share by 10 to 60% of itself, and typically moves a centre by 0.1 eV, or by 0.3 for an early metal's d and 0.7 for a metal's p."}, "notes": ["Our DFT code projects the states on free atoms' orbitals, made orthogonal by Löwdin's method, and our own script averages over energy, so counts and shares are approximate.", "A shell's centre is the mean energy of the middle 80% of its filled states, over all its element's atoms, and its marks are the means around their 10% and 90% points. Its count includes its share of the bonds, so a formally empty shell has one too.", "In our tests against measurement (in arXiv:1505.05245 and arXiv:2007.11150), r²SCAN put the d states of Zn and Cd 1.6 to 3.2 eV too high.", "Energies are from the Fermi level, and states are counted down to −12 eV, or −17 for Zn 3d. A shell may have gaps between its marks, so its centre is a mean and needn't be a level. Weight in a distant band can pull a mark far out, and the centre too.", "Densities of states are of both spins, and are converged to about 5%, except beside narrow peaks and in dips. Those at the Fermi level are averaged over about 0.1 eV, so beside a steep edge they take in its tail.", "The rest of the states lies in shells that aren't named, such as most elements' outer s, or in no orbital, as between the atoms. Most metals' empty p shells aren't projected on, so their neighbours' counts and shares take in part of that weight.", "The empty d shell of Sr is projected on for the shares, and not for the counts.", "The d shell of Sr is wide enough to take in part of the neighbours' states, so its weight at the Fermi level can be too high."], "structure": {"cell": {"a": 4.339, "b": 11.024, "c": 13.82}, "sites": [["Sr", "4c", 0, 0.0042, 0.25], ["Sr", "8f", 0, 0.2791, 0.6062], ["Rh", "4c", 0, 0.3152, 0.25], ["Rh", "8f", 0, 0.4343, 0.0862], ["Zn", "4a", 0, 0, 0]], "relaxed_in": "r²SCAN", "starting_structure": "a calculated one from the Alexandria database"}, "values": {"filled_shells": {"Rh 4d": {"electrons_per_atom": 8.8, "centre_eV": -1.77, "lower_mark_eV": -3.0, "upper_mark_eV": -0.6}, "Zn 3d": {"electrons_per_atom": 10.0, "centre_eV": -6.94, "lower_mark_eV": -7.0, "upper_mark_eV": -6.9}}, "states_at_the_fermi_level_per_eV_per_atom": 0.44, "mean_states_per_eV_per_atom_in_ranges_from_the_fermi_level": {"−1.5 to 0 eV": 1.25, "−0.3 to 0 eV": 0.69, "0 to 0.3 eV": 0.36, "0 to 1.5 eV": 0.5}, "shares_at_the_fermi_level_percent": {"Rh 4d": 70, "Sr 4d": 14, "Zn 3d": 1, "the rest": 15}, "states_at_the_fermi_level_per_eV_per_atom_of_its_element": {"Sr 4d": 0.14, "Rh 4d": 0.73, "Zn 3d": 0.021}}, "ground_state": {"method": "r²SCAN", "program": "our DFT code", "energy_above_hull_meV_per_atom": 0, "magnetic_order": "none"}, "notes_on_the_results": {"notes": ["Within 1.5 eV of the Fermi level the density of states, per eV and atom and averaged over about 0.1 eV, is highest (2.90) at −1.45 eV. It stays above half of that from −2.18 to −1.23 eV, which reaches beyond those 1.5 eV. Within 1.5 eV of the Fermi level it is lowest (0.36) at +0.15 eV."]}, "run_times": {"this_property": ["Our DFT code, r²SCAN single point with density of states, 2 runs (14 atoms, 243 k-points, 1,280-point k-mesh for the density of states): 56 to 62 s each on 16 vCPUs (AMD EPYC).", "Of these, the runs added for the analysis of the shells (methods run: r²SCAN) used 15 vCPU-minutes.", "Of these, the runs added for the analysis of the Fermi level (methods run: r²SCAN) used 17 vCPU-minutes.", "A calculation may also rest on runs that weren't added for it."]}}